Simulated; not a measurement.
{"formula": "MgNb2Ir3Sb3", "space_group": "Cc", "property": "elastic stiffness", "method": {"name": "r²SCAN, from the stresses under strains of about 1% with the atoms relaxed, at 0 K", "program": "dft", "known_error": "In our tests of r²SCAN on semiconductors and insulators without moments, the bulk modulus was typically 6% from the measured one (167 crystals), and the shear modulus 4%, mostly too high (57)."}, "notes": ["The constants are the independent ones, in Voigt's notation, with x along a and y in the plane of a and b.", "The first three moduli are a polycrystal's, as Hill's means of Reuss's and Voigt's bounds, and they give the sound speeds and the Debye temperature. The hydrostatic bulk modulus is a single crystal's, in the limit of zero pressure. The minimum conductivity is Cahill's estimate of what vibrations alone would carry in the same solid fully disordered, at high temperature, and isn't the crystal's.", "An elastically stable crystal can still have unstable vibrations.", "The values leave out spin–orbit coupling."], "caution": "The crystal's structure or ground state is in some doubt; see the notes after the results.", "structure": {"cell": {"a": 7.61, "b": 13.176, "c": 7.618, "beta": 109.52}, "sites": [["Mg", "4a", 0, 0.0856, 0], ["Nb", "4a", 0.0024, 0.2514, 0.505], ["Nb", "4a", 0.0046, 0.4169, 0.005], ["Ir", "4a", 0.3649, 0.407, 0.1148], ["Ir", "4a", 0.3722, 0.2408, 0.6367], ["Ir", "4a", 0.3953, 0.0833, 0.1361], ["Sb", "4a", 0.2417, 0.0776, 0.7562], ["Sb", "4a", 0.2506, 0.247, 0.2576], ["Sb", "4a", 0.2654, 0.4198, 0.7484]], "relaxed_in": "r²SCAN", "starting_structure": "a calculated one from the Open Quantum Materials Database"}, "values": {"bulk_modulus_GPa": 163, "shear_modulus_GPa": 72.5, "young_modulus_GPa": 189, "poisson_ratio": 0.31, "elastically_stable": true, "elastic_constants_GPa": {"C11": 264, "C12": 115, "C13": 109, "C22": 261, "C23": 114, "C33": 267, "C44": 68.2, "C55": 69.8, "C66": 74.9, "C15": 5.8, "C25": -6.8, "C35": -0.9, "C46": -7.2}, "density_g_per_cm3": 10.6, "hydrostatic_bulk_modulus_GPa": 163, "bulk_modulus_bounds_GPa": [163, 163], "shear_modulus_bounds_GPa": [72.2, 72.9], "universal_anisotropy_index": 0.05, "bulk_over_shear_modulus": 2.25, "young_moduli_along_x_y_z_GPa": [197, 190, 201], "linear_compressibilities_along_x_y_z_per_TPa": [2.05, 2.04, 2.04], "longitudinal_sound_speed_km_per_s": 4.94, "transverse_sound_speed_km_per_s": 2.61, "mean_sound_speed_km_per_s": 2.92, "debye_temperature_K": 320, "minimum_lattice_thermal_conductivity_W_per_m_K": 0.77}, "ground_state": {"method": "r²SCAN", "program": "dft", "energy_above_hull_meV_per_atom": 0, "magnetic_order": "none"}, "notes_on_the_results": {"notes": ["The remaining notes are on the crystal's structure and ground state.", "Without spin–orbit coupling, a narrow gap in r²SCAN of a compound of Sb, Te, Hg or Tl can be too wide as well as too narrow."]}, "run_times": {"this_property": ["r²SCAN relaxation in a fixed cell for the elastic constants, 8 runs (18 atoms, 160 k-points): from 71 s (4 steps) to 3.4 min (5 steps) on 16 vCPUs, summing to 19 min."]}}